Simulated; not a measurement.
{"formula": "Hf2TaFe5B2", "space_group": "P4/mbm", "property": "electric field gradients and quadrupole couplings", "method": {"name": "r²SCAN", "program": "dft", "known_error": "In our tests on 74 crystals, none a known magnet or with a U, 83 quadrupole couplings lay typically 10% from the measured ones, but small ones can be far off, and in four salts with nearly degenerate d orbitals Fe's Mössbauer splittings were mostly 1.6 to 3 times too large."}, "notes": ["The gradients are for atoms at rest. Vzz is the tensor's principal value of largest size. A coupling is the size of eQVzz/h, for the isotope's tabulated quadrupole moment Q (Stone, IAEA, INDC(NDS)-0833, 2021). A site's number counts its element's sites in the structure's order.", "Spin–orbit coupling is left out, which can move the gradients at and beside Hf and Ta. In our tests it moved some heavy elements' by next to nothing, and Bi's in Bi₂Se₃ by over half.", "The gradients are those of the magnetic state, whose order, uneven filling of the orbitals or slight distortion can give a site a gradient or an asymmetry that the structure's symmetry forbids. Where it makes a site's atoms differ, the largest is given. An NQR line leaves out the hyperfine field of that order, which would split it.", "The remaining notes are on the crystal's structure and ground state.", "r²SCAN puts the magnetic metals Cr, Fe and Co too low in energy beside many of their compounds, so one that has been made can seem unstable, most of all where that element is among its competing phases.", "r²SCAN can give a metal moments that are too large, or that the real one lacks, and can choose the wrong order."], "caution": "Some of these results are doubtful; see the notes after them.", "structure": {"cell": {"a": 8.859, "c": 2.998}, "sites": [["Hf", "4g", 0.1783, 0.6783, 0], ["Ta", "2a", 0, 0, 0], ["Fe", "2c", 0, 0.5, 0.5], ["Fe", "8j", 0.0644, 0.2241, 0.5], ["B", "4g", 0.3829, 0.8829, 0]], "relaxed_in": "r²SCAN", "starting_structure": "a calculated one from the Alexandria database"}, "values": {"sites": {"Hf": {"Vzz_1e21_V_per_m2": 7.55, "asymmetry": 0.5, "isotope": "177Hf", "quadrupole_coupling_size_MHz": 616, "highest_NQR_line_MHz": 128}, "Ta": {"Vzz_1e21_V_per_m2": -4.78, "asymmetry": 0.0, "isotope": "181Ta", "quadrupole_coupling_size_MHz": 366, "highest_NQR_line_MHz": 78.5}, "Fe1": {"Vzz_1e21_V_per_m2": -1.48, "asymmetry": 0.15}, "Fe2": {"Vzz_1e21_V_per_m2": 3.62, "asymmetry": 0.58}, "B": {"Vzz_1e21_V_per_m2": -0.13, "asymmetry": 0.83, "Vzz_axis": "along c", "isotope": "11B", "quadrupole_coupling_size_MHz": 0.128, "highest_NQR_line_MHz": 0.071}}}, "ground_state": {"method": "r²SCAN", "program": "dft", "energy_above_hull_meV_per_atom": 166, "magnetic_order": "ferromagnetic", "kind_of_order_is_decided_in_this_method": false}, "notes_on_the_results": {"notes": ["By Löwdin's projections, B's p orbital along the axis of Vzz holds 0.92 electrons, and the two across it 0.95 each on average. These counts move charge from anions to cations, so they compare only between sites with like neighbours, and to about 0.03 electron. In our tests an imbalance of under 0.2 electron followed the gradient poorly.", "At Hf, Ta, Fe1 and Fe2, a coarser mesh of k-points may change the gradient by up to a quarter, or by 0.04 × 10²¹ V/m² where it is small.", "Where the asymmetry is near 1, Vzz's sign and axis say little.", "The remaining notes are on the crystal's structure and ground state.", "The magnetic order is undecided, since the lowest states are too close to rank with confidence."]}, "run_times": {"this_property": ["r²SCAN single point with electric field gradients, 2 runs (20 atoms, spin-polarised): 92 s (352 k-points) and 2.0 min (750 k-points) on 16 vCPUs.", "r²SCAN single point (20 atoms, 352 k-points, spin-polarised): 2.0 min on 16 vCPUs (Intel Xeon).", "Together these used 89 vCPU-minutes."]}}